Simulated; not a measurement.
{"formula": "Hf3Mn2Fe7", "space_group": "R-3m", "property": "relaxed structure and formation energy", "method": {"name": "r²SCAN", "program": "dft", "known_error": "On magnetic metals in our tests, it missed measured formation enthalpies by 0.08 eV per atom and volumes by 2% on average. Its competing phases and elements may have used any of our builds. Put on one zero, their energies agreed within 0.13 meV per atom in nine of ten, but about one magnetic run in fifty ended in another state."}, "notes": ["A learned potential took the relaxation's first steps, and DFT finished it. No distortion of lower symmetry was looked for, except any that an order of spins or orbitals brings, so the crystal may be unstable against one.", "The values with spin–orbit coupling rest on a further run, with no atom moved and the spins started along c. All the others leave it out.", "The hull is built from a list of measured and predicted phases of these elements, in the same method. Most of those were relaxed by a learned potential and then loosely by DFT, which in a few left the potential's cell as it was.", "In our tests the cohesive energies of 22 transition metals missed by 0.4 eV per atom on average, and a compound carries its elements' errors in proportion.", "The states at the Fermi level are averaged over about 0.1 eV.", "A label such as Hf1 counts that element's sites, in the structure's order.", "Our list of phases has no other structure of this formula, so none was compared.", "r²SCAN puts the magnetic metals Cr, Fe and Co too low in energy beside many of their compounds, so one that has been made can seem unstable, most of all where that element is among its competing phases. In our tests, the formation energies of CoSb, Co₂P, Zr₂Co, HfCo₂, FeGe, FeSi and Cr₃Si lay about 0.1 to 0.2 eV per atom above measured ones, but those of Pt's alloys with Cr or Fe (CrPt₃, FePt, FePt₃ and Fe₃Pt) lay about as far below.", "r²SCAN can give a metal moments that are too large, or that the real one lacks, and can choose the wrong order."], "values": {"formation_energy_eV_per_atom": -0.101, "energy_above_hull_meV_per_atom": 91, "cohesive_energy_eV_per_atom": 4.95, "band_gap_eV": 0.0, "states_at_fermi_level_per_eV_per_atom": 0.68, "unenhanced_sommerfeld_coefficient_mJ_per_K2_per_mol_of_atoms": 1.59, "density_g_per_cm3": 10.13, "volume_Å3_per_atom": 14.15, "magnetic_order": "antiferromagnetic", "kind_of_order_is_decided_in_this_method": true, "net_moment_μB_per_formula_unit": 0.0, "formation_energy_with_spin_orbit_eV_per_atom": -0.104, "band_gap_with_spin_orbit_eV": 0.0, "states_at_fermi_level_with_spin_orbit_per_eV_per_atom": 0.67, "dimensions_of_bonding": 3, "is_polar": false, "nearest_neighbours_Å": {"Fe–Fe": 2.42, "Mn–Fe": 2.5, "Hf–Fe": 2.82, "Hf–Mn": 2.85}, "neighbours": {"Hf1": "6 Mn at 2.85 Å, 12 Fe at 3.21 Å and 2 Hf at 3.43 Å", "Hf2": "12 Fe (6 at 2.82, 3 at 2.91 and 3 at 2.93 Å) and 4 Hf (3 at 3.09 and 1 at 3.43 Å)", "Mn": "6 Fe (3 at 2.50 and 3 at 2.51 Å), 3 Hf at 2.85 Å and 3 Mn at 2.85 Å", "Fe1": "6 Fe at 2.45 Å and 6 Hf at 2.91 Å [icosahedron]", "Fe2": "5 Fe (2 at 2.42, 1 at 2.45 and 2 at 2.51 Å), 2 Mn at 2.50 and 2.51 Å and 5 Hf (2 at 2.82, 1 at 2.93 and 2 at 3.21 Å) [icosahedron]"}, "lowest_mixture_of_other_formulas": [{"formula": "HfFe2", "space_group": "Fd-3m", "share_of_atoms": 0.667, "formation_energy_eV_per_atom": -0.256, "structure_is_from": "the Materials Project"}, {"formula": "HfFe5", "space_group": "F-43m", "share_of_atoms": 0.167, "formation_energy_eV_per_atom": -0.133, "structure_is_by_analogy": true}, {"formula": "Mn", "share_of_atoms": 0.167}], "energy_above_that_mixture_meV_per_atom": 91}, "structure": {"cell": {"a": 4.93, "c": 24.204}, "sites": [["Hf", "3a", 0, 0, 0], ["Hf", "6c", 0, 0, 0.1417], ["Mn", "6c", 0, 0, 0.334], ["Fe", "3b", 0, 0, 0.5], ["Fe", "18h", 0.1636, 0.8364, 0.2481]], "relaxed_in": "r²SCAN", "before_relaxation": {"source": "a calculated one from the Alexandria database", "space_group": "R-3m", "cell": {"a": 4.888, "c": 23.634}, "sites": [["Hf", "3a", 0, 0, 0], ["Hf", "6c", 0, 0, 0.141], ["Mn", "6c", 0, 0, 0.3333], ["Fe", "3b", 0, 0, 0.5], ["Fe", "18h", 0.1651, 0.8349, 0.25]]}}, "notes_on_the_results": {"notes": ["The formation energy is relative to hcp Hf, antiferromagnetic δ-Mn (lower in r²SCAN than its usual form) and ferromagnetic bcc Fe."]}, "run_times": {"relaxation_and_ground_state": ["The learned potential PET-OMat, first guess at the structure, which DFT may not use (12 atoms): 12 s on 4 vCPUs (AMD EPYC).", "r²SCAN single point, 2 runs (12 atoms, spin-polarised): 33 s (64 k-points) and 59 s (196 k-points, light settings) on 4 vCPUs.", "r²SCAN relaxation, 3 runs (spin-polarised): from 38 s (24 atoms, 128 k-points, 5 steps) to 5.4 min (12 atoms, 256 k-points, 11 steps) on 16 vCPUs, summing to 6.7 min.", "r²SCAN single point, 10 runs (12 atoms, 196 k-points, spin-polarised, light settings): 22 to 48 s each on 4 vCPUs, summing to 5.3 min.", "r²SCAN single point, 42 runs (spin-polarised): from 9 s to 1.7 min (both of those: 12 atoms, 196 k-points, light settings) on 16 vCPUs, summing to 30 min.", "r²SCAN single point with band energies (24 atoms, 256 k-points, bands at 88 k-points, spin-polarised): 68 s on 16 vCPUs (AMD EPYC).", "r²SCAN single point with density of states (24 atoms, 100 k-points, 800-point k-mesh for the density of states, spin-polarised): 42 s on 16 vCPUs (Intel Xeon).", "r²SCAN+SOC single point with density of states (24 atoms, 100 k-points, 800-point k-mesh for the density of states): 2.0 min on 16 vCPUs (AMD EPYC).", "Together these used 11 vCPU-hours."]}}